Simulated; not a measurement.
{"fragment": "Rh(CH3)F5", "formula": "RhCH3F5", "face": "RhAl(110)", "about": "Part of a network of reactions for the thermal atomic layer deposition of RhAl on itself. The slab was cut from the crystal at rev-vdW-DF2's lattice (a = 2.990 Å), and is 6.4 Å thick, with its lowest 50% of atoms held and Al and Rh outermost. In rev-vdW-DF2 it had the lowest surface energy of 8 endings of 5 low-index faces that aren't polar, each in its smallest cell, at chemical potentials midway between those of the film's equilibria with its two neighbouring solids. In rev-vdW-DF2's tests of this slab with Cl, CO and an adatom, a finer k-mesh than the energies' moved an energy of adsorption by up to 0.04 eV (2.3%), a wider cell (where the site was the same) by 0.009 eV (0.5%), and more held layers by 0.06 eV (3.7%), where the percentages are of those energies' mean size.", "method": "Plane-wave PAW DFT. rev-vdW-DF2 made the structures and vibrations, from starts that learned potentials proposed, and r²SCAN+rVV10, optB88-vdW and RPBE are single points on those structures. optB88-vdW is close kin to rev-vdW-DF2, so their agreement shows little, and RPBE has no dispersion, so it binds large fragments too weakly. A star marks what is adsorbed. Each fragment is alone in its cell on a clean face, where a film that grows is crowded and rough. Energies are electronic, with no zero-point energy unless they say so. The slab is Al32Rh32, with its lowest 32 atoms held, in a cell of 1.01 nm² by 25 Å, with a dipole correction. Its k-mesh is 2×2 shifted for structures and 3×3 for energies, which are extrapolated from a Gaussian smearing of 0.2 eV. Each energy had a search for lower electronic states. rev-vdW-DF2's also tested for a magnet, and the other methods have spin only where it found one. Free molecules and solids were relaxed in rev-vdW-DF2 too, in cells and meshes of their own, and each method has one cutoff for them and the slab. Atoms count as bonded within 1.22 times the sum of their covalent radii plus 0.1 Å, and hollows of different stacking aren't told apart. Wavenumbers are with the slab held still, so by the reduced mass the stretch of a bond to one of its atoms is too low, by up to about half where that atom is much the lighter.", "search": "The learned potential PET-MAD relaxed 112 starts, which were made by docking it at random sites. It then tried 96 changes to the lowest. Another learned potential relaxed 144 more starts. DFT relaxed 6 of the proposed structures.", "known_errors": ["Against 9 binding energies of H, O and small molecules on Ru, Rh and Ir, derived from measurements, the mean absolute error was 0.33 eV (29% of the mean size) in rev-vdW-DF2, 0.49 (43%) in r²SCAN+rVV10, 0.33 (29%) in optB88-vdW and 0.29 (25%) in RPBE. In rev-vdW-DF2, all of them were too strong. RPBE's error is mostly that of NH₃ and two alkanes, which it binds too weakly or not at all. In rev-vdW-DF2, 7 differences between them of over 0.2 eV (0.61 on average) were 25% off, and 100% had the right sign. So rev-vdW-DF2 missed our pass mark (0.2 eV and 25%, with differences under 50% off and 85% right in sign). Trends between faces are barely tested. No measured case had a halogen, a precursor or a large ligand, or was on Mo or a compound.", "In all 26 whole reactions that were checked against tabulated enthalpies (of metal halides, carbonyls and RuO₄), all four methods put the way from the gaseous precursor to the film too far uphill, by a mean 1.6 to 1.9 eV a molecule (47% to 57% of the mean size). Their spread doesn't show this error, and how it's shared among the steps is unknown.", "A random 75 early fragments were searched again, about three times as hard and from another seed. In rev-vdW-DF2 that found a state over 0.1 eV lower (3% of a mean formation energy) in 6 of them, by at most 0.8 eV. The larger ones among them had had about 50 to 65 starts on PET-MAD, where later ones have 112."], "first_starts_that_became_something_else_on_PET-MAD": {"Rh(CH3)F4* + F*": 56, "Rh(CH3)F3* + 2 F*": 14, "Rh(CH3)F2* + 3 F*": 5, "RhF5* + CH3*": 3, "others": 2}, "formation_energy_eV": {"reaction": "Rh(solid) + CH4(g) + 5 HF(g) → Rh(CH3)F5* + 3 H2(g)", "rev-vdW-DF2": 1.19, "r²SCAN+rVV10": 0.64, "optB88-vdW": 0.55, "RPBE": 2.29, "range": "1.74 eV, 149% of their mean size (0.64 eV without RPBE)", "signs": "agree"}, "in_rev-vdW-DF2": {"bonded": "F to 1 Al (×2); F to 1 Rh", "bonds_to_the_slab_Å": {"F6–Al(s)": [1.73], "F8–Al(s)": [1.78], "F9–Rh(s)": [2.2]}, "own_bonds_Å": {"Rh1–C2": 2.01, "Rh1–F6": 2.38, "Rh1–F7": 1.87, "Rh1–F8": 2.1, "Rh1–F9": 2.01, "Rh1–F10": 1.86}, "bader_charge_e": -1.84, "bader_charges_e": {"Rh1": 1.46, "C2": -0.06, "F6": -0.86, "F7": -0.52, "F8": -0.82, "F9": -0.64, "F10": -0.51}, "work_function_eV": {"clean": 5.05, "with_it": 6.46}, "d_band_centre_of_the_bonded_atoms_when_clean_eV": -1.61, "moment_of_the_cell_μB": 0.83, "largest_move_of_a_slab_atom_Å": 0.14, "structure_Å": "Rh1 0.00 0.00 3.23; C2 -0.15 -1.70 4.30; H3 -1.05 -1.59 4.92; H4 -0.26 -2.51 3.56; H5 0.76 -1.78 4.89; F6 0.19 1.93 1.85; F7 -1.34 0.82 4.25; F8 -1.49 -0.68 1.92; F9 1.29 -0.90 1.99; F10 1.42 0.58 4.29; Al(s) 0.22 1.86 0.12; Al(s) -1.55 -0.61 0.14; Rh(s) 1.10 -0.63 -0.18"}, "doubts": ["Some of these results are doubtful; see the notes after them."], "notes_on_the_results": {"doubts": ["In DFT 5 of its 6 starts didn't stay whole, and the lowest of those became Rh(CH3)F3* + 2 F*, so this minimum may be a high and short-lived one, whose energy is no guide to how strongly the face binds it."]}, "run_times": ["a search for a fragment's poses with the learned potential PET-MAD (74 atoms): 873 s on 16 vCPUs (AMD EPYC).", "relaxations with a learned potential, and not DFT (74 atoms): 36 s on one shared H100.", "rev-vdW-DF2 relaxation of a slab, 7 runs (64 to 74 atoms): 21 to 766 s each on 16 vCPUs (AMD EPYC, Intel Xeon).", "rev-vdW-DF2 single point on a slab, with a search for lower electronic states, 3 runs (64 to 74 atoms): 12 to 512 s each on 16 vCPUs (AMD EPYC).", "r²SCAN+rVV10 single point on a slab, with a search for lower electronic states, 2 runs (64 to 74 atoms): 72 to 393 s each on 16 vCPUs (AMD EPYC).", "optB88-vdW single point on a slab, with a search for lower electronic states, 2 runs (64 to 74 atoms): 21 to 356 s each on 16 vCPUs (AMD EPYC, Intel Xeon).", "RPBE single point on a slab, with a search for lower electronic states, 2 runs (64 to 74 atoms): 18 to 241 s each on 16 vCPUs (AMD EPYC, Intel Xeon).", "rev-vdW-DF2 force constants of an adsorbate by finite differences in the DFT code, 2 runs (74 atoms): 709 to 719 s each on 16 vCPUs (Intel Xeon)."]}